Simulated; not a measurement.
{"formula": "BiIrBr6", "space_group": "C2", "property": "effective masses", "method": {"name": "r²SCAN+rVV10 without spin–orbit coupling or phonons, as the bare bands' conductivity masses, averaged over each edge's carriers at 300 K", "program": "The DFT code and BoltzTraP2 26.3.1", "known_error": "We have no test on the edges of a gap that may lie between d levels, whose masses depend strongly on the functional."}, "notes": ["The layers lie in the ab plane.", "A carrier's mass is the harmonic mean over directions.", "The distance to the next band is the least at one k-point, among the states within 0.1 eV of the edge.", "Spin–orbit coupling on its heavy atoms can change the masses markedly.", "Coordinates of k are in the reciprocal axes of the conventional cell.", "The remaining notes are on the crystal's structure and ground state.", "Without spin–orbit coupling, the gap in r²SCAN+rVV10 of a compound of Pb, Bi or Po can be far wider than the real one, as it is in PbTe and Bi₂Te₃.", "With spin–orbit coupling a gap in r²SCAN+rVV10 is usually too narrow, so it needn't be nearer the real one than the gap without."], "structure": {"cell": {"a": 6.816, "b": 11.82, "c": 6.546, "beta": 109.99}, "sites": [["Bi", "2a", 0, 0, 0], ["Ir", "2a", 0, 0.3323, 0], ["Br", "4c", 0.2204, 0.3286, 0.7634], ["Br", "4c", 0.2301, 0.1874, 0.2487], ["Br", "4c", 0.2221, 0.4811, 0.2448]], "relaxed_in": "r²SCAN+rVV10", "starting_structure": "a calculated one from the Open Quantum Materials Database"}, "values": {"electron_mass_mₑ": 1.5, "electron_masses_by_direction_mₑ": {"at 9° from [101]": 0.74, "along b": 2.7, "at 7° from [10−1]": 3.5}, "electron_mass_within_layers_mₑ": 2.3, "electron_density_of_states_mass_mₑ": 1.9, "effective_density_of_conduction_states_at_300_K_per_cm3": 6.6e+19, "conduction_bottom_at": "zone-boundary point k = (0, 1, 0.5)", "distance_to_the_next_conduction_band_eV": 0.28, "hole_mass_mₑ": 2.4, "hole_masses_by_direction_mₑ": {"at 8° from [101]": 1.9, "at 6° from [10−1]": 2.3, "along b": 3.8}, "hole_mass_within_layers_mₑ": 2.8, "hole_density_of_states_mass_mₑ": 3.5, "effective_density_of_valence_states_at_300_K_per_cm3": 1.7e+20, "valence_top_at": "zone-boundary point k = (0, 0, 0.5)", "distance_to_the_next_valence_band_eV": 0.34}, "ground_state": {"method": "r²SCAN+rVV10", "program": "dft", "energy_above_hull_meV_per_atom": 34, "magnetic_order": "none"}, "run_times": {"this_property": ["r²SCAN+rVV10 single point with band energies, 5 runs (8 atoms, 36 k-points): from 7 s (bands at 76 k-points) to 29 s (bands at 320 k-points) on 16 vCPUs, summing to 74 s.", "BoltzTraP2, band interpolation and Boltzmann transport (8 atoms, 4 bands, 444 irreducible k-points): 7 s on 4 vCPUs (Intel Xeon).", "Together these used 20 vCPU-minutes."]}}